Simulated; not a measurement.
{"formula": "Y2ZnAl3", "space_group": "P6_3/mmc", "property": "optical response and colour of a metal", "method": {"name": "r²SCAN", "program": "dft", "known_error": "In our tests on 21 metals, its reflectance near 633 nm missed the measured one by 4 percentage points in the median, but by 19 to 28 in copper, TiN and AuAl₂, and in an earlier test by 38 in VN."}, "notes": ["The spectrum is that of independent particles, without local fields or spin–orbit coupling. The free electrons' damping isn't calculated, but taken as 0.1 eV. The transitions between bands are smeared by 0.1 eV, and their lifetimes, which would smooth peaks and dips, are left out.", "A reflectance is a flat surface's at normal incidence, and the colour is that of its mirror reflection in daylight. They and ε are means over polarisations. The film is free-standing and has that mean ε, and the sunlight is AM1.5G. The sphere is far smaller than the wavelength, and a value for a range is a mean over photon energy.", "The lowest plasmon is taken as the first energy at which ε₁ rises through zero with an ε₂ under 2, or under 5 if that zero is sharp. The strongest peak of energy loss can lie far higher. Over 8 eV ε₁ often grazes zero, so the plasmon can be many eV wide, and another zero could have counted. Its energy hasn't been tested against measurement."], "structure": {"cell": {"a": 5.553, "c": 8.918}, "sites": [["Y", "4f", "1/3", "2/3", 0.0697], ["Zn", "2a", 0, 0, 0], ["Al", "6h", 0.8301, 0.6602, 0.25]], "relaxed_in": "r²SCAN", "starting_structure": "a calculated one from the Alexandria database"}, "values": {"unscreened_plasma_energy_of_free_electrons_eV": 4.02, "least_unscreened_plasma_energy_over_polarisations_eV": 3.46, "polarisation_of_plasmon_and_onset": "along c", "lowest_plasmon_eV": 14.09, "interband_onset_eV": null, "reflectance_percent": {"450 nm": 52, "550 nm": 53, "633 nm": 55, "650 nm": 55}, "permittivity_at_633_nm": {"ε1": 0.76, "ε2": 22}, "interband_ε2": {"0.5 eV": 59, "0.75 eV": 46, "1 eV": 30, "1.25 eV": 19, "1.5 eV": 17, "2 eV": 21, "3 eV": 17, "5 eV": 8.2}, "colour_CIELAB": {"L*": 78, "a*": 0, "b*": 0, "C*": 1}, "sunlight_absorbed_by_an_opaque_piece_percent": 41, "daylight_through_a_10_nm_film_percent": 21, "width_of_hyperbolic_range_eV": 0.0, "absorption_of_a_small_sphere_in_water_um2_per_um3": {"400 to 700 nm": 13, "700 to 1350 nm": 6.0}, "mean_interband_ε2_from_800_to_2500_nm": 32}, "ground_state": {"method": "r²SCAN", "program": "dft", "energy_above_hull_meV_per_atom": 39, "magnetic_order": "none"}, "notes_on_the_results": {"notes": ["The free electrons' plasma energy is 4.02 eV (3.5 across c and 4.9 along c). The plasmon is given for light polarised along c, where the crystal conducts best. That polarisation's ε₁ first rises through zero at 2.05 eV, but with an ε₂ of 16 that is too damped to count as a plasmon. The lowest zero that is sharp, or has little loss, is the plasmon at 14.09 eV.", "Up to 8 eV, the mean ε₂ of the transitions between bands has a local peak of 23 at 1.9 eV. For light polarised along c, the ε₂ of the transitions between bands is already over 1 at 0.3 eV, the lowest energy that is looked at, so no onset is given. A clear window, in which it stays under 1 just above the plasmon, is looked for only where the plasmon lies under 5 eV.", "At 633 nm, by axis, ε is 2.1 + 25i across c and −2.0 + 17i along c. Depending on the polarisation, it reflects 56% across c and 53% along c, a contrast of 3 points.", "The absorption of a small sphere of it in water has no strong, clear peak between 0.5 and 5 eV, but rises to 59 μm² per μm³ by 5 eV. The sphere's plasmon needs ε₁ near −3.5 and a small ε₂.", "From 1.35 eV to 2.05 eV, ε₁ is negative for one polarisation and positive for another, and that is the widest of several such stretches. But to count as hyperbolic it has to be larger in size than ε₂ in both, and no such range is 0.05 eV wide. Within that stretch it comes nearest at 1.53 eV, where ε is 6.1 + 18i across c and −6.2 + 18i along c.", "The remaining notes are on the crystal's structure and ground state.", "Another structure of this formula, one from Alexandria in space group Fmmm, lies 25 meV per atom below the crystal."]}, "run_times": {"this_property": ["r²SCAN single point with independent-particle optics (12 atoms, 320 k-points, 135 bands, k·p interpolation between the k-points): 76 s on 4 vCPUs (Intel Xeon)."]}}